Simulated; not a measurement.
{"formula": "Ta3N5", "space_group": "Cmcm", "property": "vacancy", "of": {"defect": "Ta vacancy", "site": ["Ta", "8f", 0, 0.1334, 0.56], "charge": 0}, "method": {"name": "r²SCAN supercell, relaxed in a fixed cell", "program": "dft", "known_error": "In 25 pure metals the vacancy's energy was 0.3 eV from the measured one on average and up to 1.1 eV off, and five vacancies other than O's in compounds with a gap were 0.2 to 1.1 eV too low; no alloy or metallic compound was checked, and of magnetic compounds only two oxides, whose O vacancies were 0.3 and 0.9 eV too high."}, "notes": ["It is in a supercell of 80 atoms that repeats every 10.3 Å.", "In the compound the chemical potential of Ta is at most its element's, and wherever it is lower, the vacancy costs less by as much.", "Only the neutral defect was calculated, though in a crystal with a gap a charged one may cost less.", "An element's sites are numbered in the order in which the structure lists them.", "The values leave out spin–orbit coupling.", "The remaining notes are on the crystal's structure and ground state.", "The gap in r²SCAN is typically 20 to 30% too narrow, by our tests."], "structure": {"cell": {"a": 3.873, "b": 10.26, "c": 10.296}, "sites": [["Ta", "4c", 0, 0.1968, 0.25], ["Ta", "8f", 0, 0.1334, 0.56], ["N", "4c", 0, 0.7631, 0.25], ["N", "8f", 0, 0.047, 0.1188], ["N", "8f", 0, 0.3079, 0.0741]], "relaxed_in": "r²SCAN", "starting_structure": "a measured one from the Crystallography Open Database"}, "values": {"formation_energy_with_its_atom_put_in_its_element_eV": 8.74, "the_same_with_no_atom_moved_eV": 14.2, "element_as": "bcc Ta (space group Im-3m)", "change_of_net_moment_muB": 1.0}, "ground_state": {"method": "r²SCAN", "program": "dft", "energy_above_hull_meV_per_atom": 0, "magnetic_order": "none"}, "notes_on_the_results": {"notes": ["Of the sites that DFT relaxed, the cheapest is Ta2.", "Relaxing moves the nearest atoms: 6 N by between 0.29 Å inwards and 0.24 Å outwards. That counts only the distance from the site, and the whole move is up to 1.32 Å. The distances that shorten by 0.4 Å or more, to under 3.6 Å, are 1 N–N from 3.16 to 1.15 Å, 1 N–Ta from 4.10 to 3.25 Å, 1 N–Ta from 4.33 to 3.54 Å, 1 N–N from 3.87 to 3.24 Å, 1 N–N from 4.45 to 3.29 Å and 1 N–N from 4.23 to 3.42 Å.", "The crystal's gap in r²SCAN is 1.60 eV, and the vacancy leaves 1.0 electrons in it, about 1.3 eV above the valence band.", "A learned potential (PET-OMat) gave DFT its first guess. It also pushed the atoms around this vacancy to look for other minima, and the lowest that it reached in that way led DFT to the form that counts. Such a search can miss a still lower one. Six further starting structures for DFT, on one of the sites, had a new bond or two between the vacancy's anions. Those gave no clearly lower form. Also relaxed: Ta2 from a starting structure with bonded anions, 0.10 eV higher (its largest move is N's 1.33 Å and its shortest new contact is N–N at 1.17 Å); Ta2 from the undistorted crystal, 1.37 eV higher (its largest move is N's 0.83 Å and its shortest new contact is N–N at 1.18 Å); Ta2 from a starting structure with bonded anions, 2.29 eV higher (its largest move is N's 1.31 Å, its shortest new contact is N–N at 1.16 Å and its highest filled level lies about 0.6 eV above the valence band); Ta2 from a starting structure with bonded anions, 2.40 eV higher; Ta2 from a starting structure with bonded anions, 3.34 eV higher. A further site was relaxed only with that potential, which puts Ta1 higher, though it can misrank them."]}, "run_times": {"this_property": ["The learned potential PET-OMat, relaxations of a supercell with a vacancy (79 atoms, 2 defect positions): 1.8 min on 16 vCPUs (AMD EPYC).", "r²SCAN relaxation in a fixed cell, 15 runs (79 atoms, 6 k-points): from 47 s (8 steps) to 1.8 min (spin-polarised, 9 steps) on 16 vCPUs, summing to 17 min.", "r²SCAN relaxation in a fixed cell, 2 runs (6 k-points): 71 s (80 atoms, 6 steps) and 3.6 min (79 atoms, 15 steps) on 4 vCPUs.", "r²SCAN single point, 6 runs: from 8 s (16 atoms, 30 k-points) to 2.4 min (79 atoms, 6 k-points, spin-polarised) on 4 vCPUs (Intel Xeon), summing to 8.5 min.", "r²SCAN single point, 15 runs (79 atoms, spin-polarised): from 35 s (6 k-points) to 3.0 min (3×3×3 k-mesh) on 16 vCPUs (AMD EPYC), summing to 14 min.", "Together these used 9.8 vCPU-hours.", "Its runs, timed or not, include those on the perfect crystal, but not any shared ones behind its element's energy."]}}